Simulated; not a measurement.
{"formula": "Ac6TcO12", "space_group": "R-3", "property": "electric field gradients and quadrupole couplings", "method": {"name": "r²SCAN", "program": "dft", "known_error": "In our tests on 74 crystals, none a known magnet or with a U, 83 quadrupole couplings lay typically 10% from the measured ones, but small ones can be far off, and in four salts with nearly degenerate d orbitals Fe's Mössbauer splittings were mostly 1.6 to 3 times too large."}, "notes": ["The gradients are for atoms at rest. Vzz is the tensor's principal value of largest size. A coupling is the size of eQVzz/h, for the isotope's tabulated quadrupole moment Q (Stone, IAEA, INDC(NDS)-0833, 2021). A site's number counts its element's sites in the structure's order.", "We haven't compared a gradient at Ac with measurement, so the known error doesn't cover it.", "The gradients are those of the magnetic state, whose order, uneven filling of the orbitals or slight distortion can give a site a gradient or an asymmetry that the structure's symmetry forbids. Where it makes a site's atoms differ, the largest is given. An NQR line leaves out the hyperfine field of that order, which would split it.", "The values leave out spin–orbit coupling.", "The remaining notes are on the crystal's structure and ground state.", "r²SCAN can choose the wrong magnetic order, or give one to a crystal that really has none."], "caution": "Some of these results are doubtful; see the notes after them.", "structure": {"cell": {"a": 10.623, "c": 10.237}, "sites": [["Ac", "18f", 0.0502, 0.2562, 0.6512], ["Tc", "3a", 0, 0, 0], ["O", "18f", 0.0396, 0.1711, 0.8974], ["O", "18f", 0.0409, 0.2291, 0.4064]], "relaxed_in": "r²SCAN", "starting_structure": "a calculated one from the Alexandria database"}, "values": {"sites": {"Ac": {"Vzz_1e21_V_per_m2": -42.2, "asymmetry": 0.61}, "Tc": {"Vzz_1e21_V_per_m2": -12.6, "asymmetry": 0.0, "isotope": "99Tc", "quadrupole_coupling_size_MHz": 39.3, "highest_NQR_line_MHz": 6.55}, "O1": {"Vzz_1e21_V_per_m2": 3.08, "asymmetry": 0.9, "Vzz_axis": "towards a neighbouring Tc", "isotope": "17O", "quadrupole_coupling_size_MHz": 1.91, "highest_NQR_line_MHz": 0.513}, "O2": {"Vzz_1e21_V_per_m2": 2.17, "asymmetry": 0.75, "Vzz_axis": "at 78° to its shortest bond (to Ac)", "isotope": "17O", "quadrupole_coupling_size_MHz": 1.35, "highest_NQR_line_MHz": 0.371}}}, "ground_state": {"method": "r²SCAN", "program": "dft", "energy_above_hull_meV_per_atom": 28, "magnetic_order": "ferromagnetic", "kind_of_order_is_decided_in_this_method": false}, "notes_on_the_results": {"notes": ["By Löwdin's projections, O1's p orbital along the axis of Vzz holds 1.57 electrons, and the two across it 1.64 each on average; O2's p orbital along the axis of Vzz holds 1.59 electrons, and the two across it 1.62 each on average. These counts move charge from anions to cations, so they compare only between sites with like neighbours, and to about 0.03 electron. In our tests an imbalance of under 0.2 electron followed the gradient poorly.", "Where the asymmetry is near 1, Vzz's sign and axis say little.", "The remaining notes are on the crystal's structure and ground state.", "The magnetic order is undecided, since the lowest states are too close to rank with confidence. The spins lie 7.0 Å or more apart and hardly couple, so they would be paramagnetic at all but the lowest temperatures.", "The gap depends on the order: in r²SCAN and on the same k-points, another state, with opposed spins and no net moment, has a gap that is 0.07 eV wider.", "Without a U, the gap in r²SCAN of a compound with moments on an open d shell can be several times too narrow."]}, "run_times": {"this_property": ["r²SCAN single point with electric field gradients (19 atoms, 128 k-points, spin-polarised): 48 s on 16 vCPUs (Intel Xeon).", "r²SCAN single point (19 atoms, 128 k-points, spin-polarised): 34 s on 16 vCPUs (Intel Xeon).", "Together these used 22 vCPU-minutes."]}}